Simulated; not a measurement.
{"formula": "FeIrAs6", "space_group": "C2/m", "property": "relaxed structure and formation energy", "method": {"name": "r²SCAN", "program": "dft", "known_error": "On magnetic metals in our tests, it missed measured formation enthalpies by 0.08 eV per atom and volumes by 2% on average. Its competing phases and elements may have used any of our builds. Put on one zero, their energies agreed within 0.13 meV per atom in nine of ten, but about one magnetic run in fifty ended in another state."}, "notes": ["A learned potential took the relaxation's first steps, and DFT finished it. No distortion of lower symmetry was looked for, except any that an order of spins or orbitals brings, so the crystal may be unstable against one.", "The values with spin–orbit coupling rest on a further run, with no atom moved and the spins started along c. All the others leave it out.", "The hull is built from a list of measured and predicted phases of these elements, in the same method. Most of those were relaxed by a learned potential and then loosely by DFT, which in a few left the potential's cell as it was.", "In our tests the cohesive energies of 22 transition metals missed by 0.4 eV per atom on average, and a compound carries its elements' errors in proportion.", "A label such as As1 counts that element's sites, in the structure's order.", "Our list of phases has no other structure of this formula, so none was compared.", "r²SCAN puts the magnetic metals Cr, Fe and Co too low in energy beside many of their compounds, so one that has been made can seem unstable, most of all where that element is among its competing phases. In our tests, the formation energies of CoSb, Co₂P, Zr₂Co, HfCo₂, FeGe, FeSi and Cr₃Si lay about 0.1 to 0.2 eV per atom above measured ones, but those of Pt's alloys with Cr or Fe (CrPt₃, FePt, FePt₃ and Fe₃Pt) lay about as far below.", "r²SCAN can give a metal moments that are too large, or that the real one lacks, and can choose the wrong order."], "caution": "Some of these results are doubtful; see the notes after them.", "values": {"formation_energy_eV_per_atom": -0.284, "energy_above_hull_meV_per_atom": 14, "cohesive_energy_eV_per_atom": 3.91, "band_gap_eV": 0.0, "states_at_fermi_level_per_eV_per_atom": 0.03, "unenhanced_sommerfeld_coefficient_mJ_per_K2_per_mol_of_atoms": 0.07, "density_g_per_cm3": 7.77, "volume_Å3_per_atom": 18.63, "magnetic_order": "antiferromagnetic", "kind_of_order_is_decided_in_this_method": true, "net_moment_μB_per_formula_unit": 0.0, "formation_energy_with_spin_orbit_eV_per_atom": -0.281, "band_gap_with_spin_orbit_eV": 0.0, "states_at_fermi_level_with_spin_orbit_per_eV_per_atom": 0.03, "dimensions_of_bonding": 3, "is_polar": false, "nearest_neighbours_Å": {"Fe–As": 2.37, "Ir–As": 2.43}, "neighbours": {"Fe": "6 As (2 at 2.37, 2 at 2.38 and 2 at 2.40 Å) [FeAs₆ octahedron, angles 83 to 97°]", "Ir": "6 As (2 at 2.43 and 4 at 2.46 Å) [IrAs₆ octahedron, angles 84 to 96°]", "As1": "2 Ir at 2.43 Å and 2 As at 2.48 and 2.58 Å", "As2": "2 Fe at 2.40 Å and 2 As at 2.48 and 2.58 Å", "As3": "1 Fe at 2.37 Å, 1 Ir at 2.46 Å and 2 As at 2.48 and 2.58 Å", "As4": "1 Fe at 2.38 Å, 1 Ir at 2.46 Å and 2 As at 2.48 and 2.58 Å"}, "lowest_mixture_of_other_formulas": [{"formula": "IrAs3", "space_group": "Im-3", "share_of_atoms": 0.5, "formation_energy_eV_per_atom": -0.495, "structure_is_from": "the Materials Project"}, {"formula": "FeAs2", "space_group": "Pnnm", "share_of_atoms": 0.375, "formation_energy_eV_per_atom": -0.134, "structure_is_from": "the Materials Project"}, {"formula": "As", "share_of_atoms": 0.125}], "energy_above_that_mixture_meV_per_atom": 14}, "structure": {"cell": {"a": 11.902, "b": 8.419, "c": 8.417, "beta": 135.02}, "sites": [["Fe", "4e", 0.25, 0.25, 0], ["Ir", "4f", 0.25, 0.25, 0.5], ["As", "4i", 0.1428, 0, 0.2955], ["As", "4i", 0.1517, 0, 0.9983], ["As", "8j", 0.0056, 0.3468, 0.6531], ["As", "8j", 0.1534, 0.3528, 0.1479]], "relaxed_in": "r²SCAN", "before_relaxation": {"source": "a guess, made by putting other elements into another crystal's structure, and relaxing or resizing it with learned potentials", "space_group": "C2/m", "cell": {"a": 11.787, "b": 8.382, "c": 8.371, "beta": 134.72}, "sites": [["Fe", "4e", 0.25, 0.25, 0], ["Ir", "4f", 0.25, 0.25, 0.5], ["As", "4i", 0.1448, 0, 0.2927], ["As", "4i", 0.1508, 0, 0.9896], ["As", "8j", 0.0086, 0.3451, 0.6565], ["As", "8j", 0.1549, 0.3519, 0.1471]]}}, "notes_on_the_results": {"notes": ["The states at the Fermi level are averaged over about 0.1 eV. Its bands overlap so little that this average may be what gives it most of them, so they and the Sommerfeld coefficient are only rough.", "Through its 6 As, Fe shares corners with 2 Fe (Fe–As–Fe 122°) and 4 Ir. Through its 6 As, Ir shares corners with 4 Fe and 2 Ir (Ir–As–Ir 120°).", "The formation energy is relative to ferromagnetic bcc Fe, fcc Ir and black As (not its usual form).", "The relaxed crystal is itself among the listed phases, one built by analogy with a form of FeRhAs₆.", "It has no gap, as the valence and conduction bands overlap, by at least 0.04 eV.", "With spin–orbit coupling it has no gap, as the valence and conduction bands overlap by at least 0.03 eV. Without it there is none, as they overlap by at least 0.04 eV. The two overlaps come from different k-points, so a change in them needn't all be the coupling's.", "Its bands, in r²SCAN, touch or overlap only slightly, and that functional can close a real gap."]}, "run_times": {"relaxation_and_ground_state": ["The learned potential PET-OMat, first guess at the structure, which DFT may not use (16 atoms): 6 s on 4 vCPUs (AMD EPYC).", "r²SCAN single point, 2 runs (16 atoms): 37 s (105 k-points, light settings) and 39 s (32 k-points, spin-polarised) on 4 vCPUs (Intel Xeon).", "r²SCAN single point, 21 runs (spin-polarised): from 10 s (16 atoms, 126 k-points, light settings) to 2.3 min (64 atoms, 36 k-points, light settings) on 16 vCPUs, summing to 12 min.", "r²SCAN relaxation (16 atoms, 5×5×5 k-mesh, spin-polarised, 6 steps): 30 s on 16 vCPUs (AMD EPYC).", "r²SCAN single point with band energies, 3 runs (32 atoms, 144 k-points, spin-polarised): from 85 s (bands at 34 k-points) to 2.1 min (bands at 98 k-points) on 16 vCPUs (AMD EPYC), summing to 5.5 min.", "r²SCAN single point with density of states (32 atoms, 36 k-points, 288-point k-mesh for the density of states, spin-polarised): 5.6 min on 16 vCPUs (Intel Xeon).", "r²SCAN+SOC single point with density of states (32 atoms, 36 k-points, 288-point k-mesh for the density of states): 35 min on 16 vCPUs (AMD EPYC).", "r²SCAN+SOC single point with band energies (32 atoms, 36 k-points, bands at 14 k-points): 4.8 min on 16 vCPUs (Intel Xeon).", "Together these used 17 vCPU-hours."]}}